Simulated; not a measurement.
{"formula": "ScZrFeRu", "space_group": "F-43m", "property": "plasma frequency and Fermi velocity", "method": {"name": "r²SCAN", "program": "The DFT code and BoltzTraP2 26.3.1", "known_error": "In our tests on 28 metals, its plasma frequencies missed the measured ones by 13% in the median and were mostly too high, most of all in the magnets Fe and FeSn, at 1.7 and 2.6 times the measured."}, "notes": ["BoltzTraP2 interpolated the bands from 120 irreducible k-points. The sums over the Fermi surface are at 300 K, without spin–orbit coupling. The plasma frequency is Drude's, unscreened. All electrons are taken to have one mean free path λ, which isn't calculated. Correlations that make electrons heavier are left out.", "These are the figures of the magnetic order that is given, and can change much with that order.", "The remaining notes are on the crystal's structure and ground state.", "r²SCAN puts the magnetic metals Cr, Fe and Co too low in energy beside many of their compounds, so one that has been made can seem unstable, most of all where that element is among its competing phases."], "caution": "The crystal's structure or ground state is in some doubt; see the notes after the results.", "structure": {"cell": {"a": 6.359}, "sites": [["Sc", "4a", 0, 0, 0], ["Zr", "4b", 0.5, 0.5, 0.5], ["Fe", "4c", 0.25, 0.25, 0.25], ["Ru", "4d", 0.75, 0.75, 0.75]], "relaxed_in": "r²SCAN", "starting_structure": "a calculated one from the Alexandria database"}, "values": {"plasma_frequency_eV": 5.29, "rms_fermi_velocity_1e5_m_per_s": 6.19, "resistivity_times_mean_free_path_1e-16_ohm_m2": 11.0}, "ground_state": {"method": "r²SCAN", "program": "dft", "energy_above_hull_meV_per_atom": 158, "magnetic_order": "ferromagnetic", "kind_of_order_is_decided_in_this_method": false}, "notes_on_the_results": {"notes": ["The mean plasma frequency is 3.75 eV for the majority spin and 3.72 eV for the minority spin, which add in squares. In these sums the two spins have 0.21 and 0.24 states per eV and atom, with root-mean-square velocities of 6.38 and 6.01 × 10⁵ m/s. With one relaxation time, the current's spin polarisation is 1%, in favour of the majority spin.", "The remaining notes are on the crystal's structure and ground state.", "The magnetic order is undecided, since the lowest states are too close to rank with confidence. DFT often gives a metal weak moments that the real one lacks, so this one's may not be real."]}, "run_times": {"this_property": ["r²SCAN single point with band energies, 2 runs (4 atoms, 15×15×15 k-mesh, spin-polarised): 51 s (bands at 56 k-points) and 54 s (bands at 120 k-points) on 4 vCPUs (Intel Xeon).", "r²SCAN single point with band energies (4 atoms, 15×15×15 k-mesh, bands at 320 k-points, spin-polarised): 11 s on 16 vCPUs (AMD EPYC).", "BoltzTraP2, band interpolation and Boltzmann transport, 2 runs (4 atoms, 6 bands): 12 s (120 irreducible k-points) and 15 s (56 irreducible k-points) on 4 vCPUs (AMD EPYC).", "Together these used 12 vCPU-minutes."]}}